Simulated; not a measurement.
{"formula": "CuAg2Ga8", "space_group": "Immm", "property": "electric field gradients and quadrupole couplings", "method": {"name": "r²SCAN", "program": "dft", "known_error": "In our tests on 74 crystals, 83 quadrupole couplings of various elements lay typically 10% from the measured ones, and within 25% four times in five, though small ones can be far off."}, "caution": "Some of these results are doubtful; see the notes after them.", "structure": {"cell": {"a": 3.988, "b": 6.377, "c": 15.392}, "sites": [["Cu", "2a", 0, 0, 0], ["Ag", "4i", 0, 0, 0.3594], ["Ga", "4h", 0, 0.2559, 0.5], ["Ga", "4j", 0.5, 0, 0.2309], ["Ga", "8l", 0, 0.2064, 0.1365]], "relaxed_in": "r²SCAN", "starting_structure": "a calculated one from the Alexandria database"}, "values": {"sites": null}, "ground_state": {"method": "r²SCAN", "program": "dft", "energy_above_hull_meV_per_atom": 99, "magnetic_order": "none"}, "notes_on_the_results": {"notes": ["The gradients are for atoms at rest. Vzz is the tensor's principal value of largest size, in 10²¹ V/m², and η its asymmetry. C_Q is the size of eQVzz/h, for ⁶³Cu, which has spin 3/2 and Q = −220 mb (Stone, IAEA, INDC(NDS)-0833, 2021). A site's number counts its element's sites in the structure's order. None is given as a value, since a gradient at Cu didn't settle.", "The gradient at Cu didn't settle, since its Vzz of about −0.23 changes by 0.09 on a coarser mesh of k-points.", "Vzz at other sites: Ag −2.12, Ga1 −2.11, Ga2 +4.66, Ga3 −5.58.", "At another element's site that isn't called unsure, a coarser mesh of k-points may change the gradient by up to a quarter, or by 0.04 × 10²¹ V/m² where it is small."]}, "run_times": {"this_property": ["r²SCAN single point with electric field gradients (11 atoms, 1,080 k-points): 18 s on 16 vCPUs (AMD EPYC).", "r²SCAN single point with electric field gradients (11 atoms, 480 k-points): 31 s on 4 vCPUs (AMD EPYC).", "Together these used 6.9 vCPU-minutes."]}}